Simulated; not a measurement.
{"formula": "PbY5Te4", "space_group": "I4/m", "property": "Bader charges", "method": {"name": "r²SCAN+rVV10, with Bader's analysis of the density", "program": "our DFT code", "known_error": "In our tests on over 100 crystals, our DFT code's and VASP's mean charges of an element differed by 0.01 e in the median, and by about 0.3 e at most, in perchlorates, where our DFT code's match a calculation with all the electrons."}, "notes": ["A Bader charge is not an oxidation state: in a salt it's usually smaller, and in an alloy it also counts how the atoms share the space.", "Our own script averages the atoms' charges, and gives any maximum of the density on a bond between two like atoms of a non-metal or metalloid to those atoms.", "Electrons between the atoms, as in an electride, count as an atom's unless the density has a maximum there.", "The values leave out spin–orbit coupling."], "structure": {"cell": {"a": 9.764, "c": 6.16}, "sites": [["Pb", "2a", 0, 0, 0], ["Y", "2b", 0, 0, 0.5], ["Y", "8h", 0.1003, 0.2934, 0], ["Te", "8h", 0.1975, 0.5975, 0]], "relaxed_in": "r²SCAN+rVV10", "starting_structure": "a calculated one from the Alexandria database"}, "values": {"mean_charges_e": {"Pb": -2.04, "Y": 1.66, "Te": -1.57}, "mean_basin_volumes_Å3": {"Pb": 43.1, "Y": 17.3, "Te": 41.0}}, "ground_state": {"method": "r²SCAN+rVV10", "program": "our DFT code", "energy_above_hull_meV_per_atom": 7, "magnetic_order": "none"}, "run_times": {"this_property": ["Our DFT code, r²SCAN+rVV10 single point with Bader charges (10 atoms, 320 k-points): 18 s on 16 vCPUs (Intel Xeon)."]}}